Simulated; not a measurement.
{"material": "amorphous Hf₅₄Al₂₃Sr₂₃ oxide", "nominal_atomic_percent": {"Al": 8.66, "Hf": 20.34, "O": 62.34, "Sr": 8.66}, "how_its_cells_were_made": "The learned potential PET-MAD-S 1.6 cooled 6 melts of about 99 atoms (starting temperature 4300 to 4500 K) at 94 to 99 K/ps, with its pressure corrected to DFT's, to 45% of their starting temperature, and then to 300 K in a few ps. VASP, in r²SCAN+rVV10 without spin, then relaxed each glass's atoms and volume at 0 K. Springs kept the hot anions from pairing. So fast a quench leaves more disorder than a real glass has, and the composition may really crystallise or unmix.", "cell": "Number 3 of 6. One cell's values scatter about the glass's.", "atoms_in_the_cell": {"Al": 10, "Hf": 20, "O": 63, "Sr": 8}, "structure": {"method": "A learned potential's quench, last relaxed in r²SCAN+rVV10 by our DFT code.", "cubic_cell_side_angstrom": 10.876, "positions_angstrom": {"Al": [[5.45, 8.9, 10.54], [7.92, 5.72, 3.57], [8.46, 0.11, 2.99], [6.16, 6.44, 0.53], [7.61, 1.1, 0.08], [0.36, 7.54, 7.13], [3.96, 2.73, 3.87], [4.31, 2.29, 7.33], [2.02, 3.02, 9.57], [4.25, 6.0, 9.23]], "Hf": [[9.9, 2.63, 8.86], [1.31, 10.81, 3.32], [2.84, 8.19, 4.64], [10.75, 0.59, 0.43], [4.72, 3.55, 0.08], [3.65, 8.38, 7.69], [1.31, 6.08, 10.4], [6.85, 3.36, 8.75], [6.66, 2.59, 2.64], [10.37, 2.58, 3.74], [3.7, 5.52, 2.94], [8.96, 6.38, 9.31], [2.05, 9.16, 10.48], [4.23, 0.2, 4.99], [9.32, 10.01, 8.71], [6.05, 0.11, 8.58], [1.53, 3.51, 1.52], [6.09, 8.5, 3.19], [9.53, 4.77, 6.41], [9.02, 4.37, 0.78]], "O": [[10.85, 3.94, 5.02], [10.32, 9.04, 7.24], [7.58, 10.21, 7.51], [3.54, 2.28, 5.62], [5.0, 0.64, 6.92], [1.67, 10.58, 1.14], [8.9, 10.74, 10.69], [5.23, 9.2, 8.72], [1.34, 8.75, 3.44], [9.02, 6.82, 2.86], [6.68, 2.79, 0.35], [2.51, 3.71, 3.29], [2.74, 7.29, 9.44], [5.68, 1.72, 4.19], [5.3, 7.16, 10.1], [10.51, 4.1, 2.23], [5.08, 2.1, 9.18], [0.65, 1.78, 2.18], [5.02, 5.31, 1.27], [2.54, 9.81, 8.56], [0.23, 1.0, 4.68], [2.15, 5.48, 1.48], [3.09, 1.08, 3.39], [8.55, 8.26, 9.52], [3.89, 9.24, 0.34], [1.01, 7.75, 0.55], [2.37, 10.29, 5.13], [4.87, 10.02, 3.41], [7.69, 9.7, 3.89], [2.47, 6.19, 4.47], [0.78, 4.02, 10.49], [6.19, 10.63, 10.59], [8.21, 6.07, 7.46], [5.79, 3.28, 7.04], [7.28, 0.81, 1.85], [8.65, 4.2, 9.58], [0.73, 1.69, 9.7], [10.16, 5.95, 0.14], [9.35, 2.29, 0.3], [0.09, 6.62, 8.65], [9.87, 0.91, 7.82], [6.4, 8.15, 1.24], [4.4, 8.95, 5.85], [4.76, 2.77, 2.04], [7.63, 1.51, 9.14], [4.84, 4.38, 4.11], [0.16, 9.93, 9.94], [2.7, 2.63, 8.0], [6.78, 6.93, 4.28], [3.11, 4.72, 9.79], [4.3, 7.44, 3.27], [8.52, 1.77, 3.79], [2.91, 2.55, 0.25], [0.07, 3.86, 7.73], [1.99, 7.84, 6.53], [7.76, 5.98, 0.19], [8.17, 4.68, 4.95], [4.28, 6.4, 7.52], [10.02, 10.56, 2.31], [10.43, 6.57, 5.88], [8.44, 3.23, 7.32], [5.65, 4.77, 9.53], [7.68, 4.35, 2.4]], "Sr": [[8.41, 8.25, 5.83], [5.94, 5.45, 6.05], [9.4, 8.33, 1.03], [0.35, 6.34, 3.3], [2.1, 4.36, 6.16], [4.16, 0.43, 1.34], [7.55, 1.46, 6.02], [1.27, 0.48, 7.13]]}}, "density": {"method": "The volume that VASP's r²SCAN+rVV10 gave after the learned potential's quench.", "known_error": "It was 4% from the measured density (root mean square) in 45 oxide glasses and dense films.", "g_per_cm3": 7.16}, "thermal_conductivity": {"method": "Calculated by the harmonic theory of Allen and Feldman, in r²SCAN+rVV10 without spin, by our plane-wave PAW DFT code. That relaxed the cell's atoms again at its volume, to 0.003 eV/Å, and found its force constants by perturbation theory, at 500 eV and Γ. They were interpolated to 4×4×4 wavevectors, with the long-ranged forces of the Born charges. A mode's diffusivity sums its couplings to the others by the heat flux, and we gave that sum's delta function a Gaussian's standard deviation of 1.2 meV, which is four spacings of the lower half of the modes. The modes have Bose–Einstein statistics, and the structure is frozen at every temperature. Anharmonicity, the long free paths of sound waves, any electrons' heat and a film's interfaces are left out.", "known_error": "It usually reads low, and it failed its check on films. For about 55 bulk oxide glasses at room temperature, it gave a median 0.8 of the measured value, and 0.65 to 1.1 for eight in ten. About a quarter of those were measured as diffusivities, which we multiplied by our own heat capacities. For 19 oxide and nitride films the median was 0.8 too, but that range was 0.5 to 1.6, and it predicted the changes between one laboratory's films no better than assuming none. In–Zn and In–Ga–Zn oxides read 0.45 to 0.75, and no oxide of Hf or Zr could be checked. Other temperatures are nearly unchecked, and the cold values can be much lower still, as Si₃N₄'s was at 100 K.", "at_300_k_w_per_m_k": 0.733, "along_x_y_and_z_at_300_k_w_per_m_k": [0.707, 0.788, 0.705], "by_temperature_w_per_m_k": {"100 K": 0.352, "150 K": 0.488, "200 K": 0.595, "250 K": 0.675, "300 K": 0.733, "400 K": 0.807, "500 K": 0.848, "600 K": 0.873}}, "dielectric_response": {"method": "Perturbation theory in r²SCAN+rVV10 by our DFT code, on a shifted 2×2×2 mesh, with the ions' part from the harmonic modes at Γ. One soft mode can dominate that part in a cell.", "known_error": "These weren't themselves checked against measurements. In 356 oxide cells both constants were a median 2% above those of a method in VASP, whose static constant erred by about 25% against measured oxides. That one was 1.6 to 1.8 times too high for five of nine films with much La or Zr, and only 0.4 to 0.6 of the four highest measured constants, those of Nb₂O₅, SrTa₂O₆, LaLuO₃ and a bismuth borate.", "electronic_dielectric_constant": 3.73, "static_dielectric_constant": 17.7, "mean_born_charges_e": {"Al": 2.9, "Hf": 4.66, "O": -2.27, "Sr": 2.59}}, "run_times": ["r²SCAN+rVV10 relaxation, perturbation theory with a field and Allen–Feldman sums in our DFT code (101 atoms): 806 s on 16 vCPUs (AMD EPYC)."]}